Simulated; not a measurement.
{"formula": "Pr3Si2O7Cl3", "space_group": "P2_1", "property": "band gap under pressure", "method": {"name": "r²SCAN, from cells of slightly less and more volume with the shape and atoms relaxed, at 0 K", "program": "our DFT code", "known_error": "In our tests of r²SCAN on nine mostly stiff crystals without moments, the gap's dE/d ln V was on average 1.0 eV from the measured one and its dE/dP 7 meV per GPa, though a soft crystal's error per GPa can be many times that; none of those tests used our PAW files with 4f in the core."}, "notes": ["With 4f held in the core, the band edges are those of the other electrons, and the real crystal may have a 4f level between them.", "The remaining notes are on the crystal's structure and ground state.", "Pr is calculated as trivalent, with its 4f electrons held in the core, so their moment and levels are left out. Its PAW file is pslibrary's, regenerated with an added f projector that was set by agreement with VASP.", "Pr's filled 4f level can really lie above the anions' bands, and narrow the gap greatly.", "The gap in r²SCAN is usually too narrow, unless a real 4f level lies inside it."], "caution": "Some of these results are doubtful; see the notes after them.", "values": {"gap_slope_with_pressure_meV_per_GPa": null, "gap_slope_with_log_volume_eV": null, "least_direct_gap_slope_with_log_volume_eV": -2.28, "hydrostatic_bulk_modulus_GPa": 91.0}, "structure": {"cell": {"a": 5.329, "b": 12.132, "c": 7.968, "beta": 110.73}, "sites": [["Pr", "2a", 0.1115, 0, 0.0802], ["Pr", "2a", 0.1755, 0.4775, 0.4697], ["Pr", "2a", 0.3562, 0.7539, 0.7977], ["Si", "2a", 0.2208, 0.1629, 0.4351], ["Si", "2a", 0.4303, 0.0507, 0.8166], ["O", "2a", 0.0445, 0.5943, 0.6925], ["O", "2a", 0.129, 0.289, 0.4026], ["O", "2a", 0.2238, 0.9479, 0.8035], ["O", "2a", 0.2559, 0.1224, 0.638], ["O", "2a", 0.2834, 0.5132, 0.1929], ["O", "2a", 0.4429, 0.112, -0.002], ["O", "2a", 0.47, 0.1253, 0.3759], ["Cl", "2a", 0.0152, 0.755, 0.0048], ["Cl", "2a", 0.2871, 0.8781, 0.4425], ["Cl", "2a", 0.3754, 0.3817, 0.8332]], "relaxed_in": "r²SCAN", "starting_structure": "a measured one from the Crystallography Open Database"}, "ground_state": {"method": "r²SCAN", "program": "our DFT code", "energy_above_hull_meV_per_atom": 1, "band_gap_eV": 5.39, "magnetic_order_without_4f_moments": "none"}, "notes_on_the_results": {"notes": ["With 2% less and more volume (steps of 0.02 in ln V), and the shape and atoms relaxed, the pressure changes by +1.91 and −1.73 GPa, which is a bulk modulus of 91.0 GPa. Each 1% of volume changes a by 0.31%, b by 0.36% and c by 0.33%, and the angles too.", "The r²SCAN gap changes by +43 meV when squeezed and by −54 meV when stretched. Those make no single slope. The squeezed side alone gives a dE/d ln V of −2.14 eV and the stretched side −2.69, and neither counts as a result.", "The least direct gap changes by +44 meV when squeezed and by −47 meV when stretched, so its dE/d ln V is −2.28 eV and its dE/dP is 25.1 meV per GPa."]}, "run_times": {"this_property": ["Our DFT code, r²SCAN relaxation in a fixed cell, 7 runs (30 atoms, 80 k-points): from 36 s (3 steps) to 96 s (6 steps) on 16 vCPUs (AMD EPYC), summing to 8.0 min.", "Our DFT code, r²SCAN single point with band energies, 3 runs (30 atoms, 24 k-points, bands at 33 k-points): 17 to 21 s each on 16 vCPUs (AMD EPYC), summing to 56 s.", "Together these used 2.4 vCPU-hours."]}}